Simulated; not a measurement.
{"formula": "CsNa2NpI8", "space_group": "P2/m", "property": "relaxed structure and formation energy", "method": {"name": "r²SCAN+U (U = 1 eV on Np)", "program": "dft", "known_error": "On 18 oxides and halides of Np and Pu in our tests, each left out of the fit of its elements' energies, it missed measured formation enthalpies by 0.04 eV per atom on average, but, partly against estimated enthalpies, it put some halides 0.05 to 0.27 too low."}, "notes": ["A learned potential took the relaxation's first steps, and DFT finished it. No distortion of lower symmetry was looked for, except any that an order of spins or orbitals brings, so the crystal may be unstable against one.", "The hull is built from a list of measured and predicted phases of these elements, in the same method. Most of those were relaxed by a learned potential and then loosely by DFT, which in a few left the potential's cell as it was.", "The energies of the metals with a U, and of O₂, F₂ and Cl₂, each have a shift that is fitted to measured formation enthalpies.", "In our tests on halides, partly against estimated enthalpies, the method favoured trivalent Np too much, by up to 0.25 eV per atom, which bears on the energy above the hull.", "A label such as I1 counts that element's sites, in the structure's order.", "The formation energy is relative to bcc Cs, bcc Na, Np's fitted energy and solid I₂.", "Our list of phases has no other structure of this formula, so none was compared.", "The moments on neptunium are the spins alone, without the orbital moment, which opposes the spin and is usually as large or larger. The real moments on neptunium, and their order, may be quite different, or they may vanish.", "Neptunium has no stable isotope, so this crystal is radioactive.", "Its gap is called direct or indirect in the zone of the magnetic cell, which is twice as large as the crystal's primitive cell and folds its bands.", "In our tests on NpO₂ and PuO₂, the gap in r²SCAN+U was 0.9 to 1.4 eV too narrow (against the measured gaps in McCleskey et al., J. Appl. Phys. 113, 013515, 2013).", "r²SCAN+U can choose the wrong magnetic order, or give one to a crystal that really has none."], "caution": "Some of these results are doubtful; see the notes after them.", "structure": {"cell": {"a": 6.781, "b": 10.75, "c": 7.692, "beta": 91.57}, "sites": [["Cs", "1a", 0, 0, 0], ["Na", "2l", 0.5, 0.2709, 0.5], ["Np", "1b", 0, 0.5, 0], ["I", "2m", 0.2495, 0, 0.4869], ["I", "2n", 0.2486, 0.5, 0.3308], ["I", "4o", 0.2472, 0.2993, 0.8457]], "relaxed_in": "r²SCAN+U (U = 1 eV on Np)", "before_relaxation": {"source": "a calculated one from the Alexandria database", "space_group": "P2/m", "cell": {"a": 6.767, "b": 10.818, "c": 7.837, "beta": 91.22}, "sites": [["Cs", "1a", 0, 0, 0], ["Na", "2l", 0.5, 0.2762, 0.5], ["Np", "1b", 0, 0.5, 0], ["I", "2m", 0.2502, 0, 0.4873], ["I", "2n", 0.2454, 0.5, 0.3267], ["I", "4o", 0.2476, 0.2996, 0.8468]]}}, "values": {"formation_energy_eV_per_atom": -1.216, "energy_above_hull_meV_per_atom": 84, "band_gap_eV": 0.11, "gap_is_direct": true, "least_direct_gap_eV": 0.11, "density_g_per_cm3": 4.24, "volume_Å3_per_atom": 46.71, "magnetic_order": "antiferromagnetic", "kind_of_order_is_decided_in_this_method": true, "net_moment_μB_per_formula_unit": 0.0, "dimensions_of_bonding": 3, "is_polar": false, "nearest_neighbours_Å": {"Np–I": 3.0, "Na–I": 3.22, "Cs–I": 3.83}, "neighbours": {"Cs": "8 I (4 at 3.83, 2 at 4.07 and 2 at 4.34 Å)", "Na": "6 I (2 at 3.22, 2 at 3.25 and 2 at 3.37 Å)", "Np": "6 I (4 at 3.00 and 2 at 3.01 Å) [NpI₆ octahedron]", "I1": "2 Na at 3.37 Å, 2 I at 3.39 and 3.40 Å and 2 Cs at 4.07 and 4.34 Å", "I2": "1 Np at 3.01 Å and 2 Na at 3.25 Å", "I3": "1 Np at 3.00 Å, 1 Na at 3.22 Å and 1 Cs at 3.83 Å"}, "lowest_mixture_of_other_formulas": [{"formula": "NaI", "space_group": "Fm-3m", "share_of_atoms": 0.333, "formation_energy_eV_per_atom": -1.484, "structure_is_from": "the Materials Project"}, {"formula": "NpI3", "space_group": "Cmcm", "share_of_atoms": 0.267, "formation_energy_eV_per_atom": -1.453, "structure_is_from": "the Materials Project"}, {"formula": "CsI4", "space_group": "P2_1/c", "share_of_atoms": 0.25, "formation_energy_eV_per_atom": -0.775, "structure_is_from": "the Materials Project"}, {"formula": "Cs2NpI6", "space_group": "Fm-3m", "share_of_atoms": 0.15, "formation_energy_eV_per_atom": -1.495, "structure_is_by_analogy": true}], "energy_above_that_mixture_meV_per_atom": 84}, "notes_on_the_results": {"notes": ["Through its 6 I, Na shares edges with 2 Na, and corners with 4 Np. Through its 6 I, Np shares corners with 8 Na. That count leaves out Cs.", "Occupations of the f shells' natural orbitals, out of 1 for each spin, with U = 1 eV on Np: Np, majority 1.00 × 3, 0.22, 0.19, 0.18, 0.00 and minority 0.09, 0.08 × 2, 0.02 × 3, 0.00. These 5f orbitals are found without spin–orbit coupling, which would mix them, so the real states are combinations of them.", "The electrons with a U may settle in several states, and this is the lowest that a search found in this cell.", "Its bands and formation energy have no values with spin–orbit coupling, since the further runs for that didn't find the crystal's gap again, even without the coupling. In r²SCAN+U their gaps are 0.44 eV with it and 0.48 eV without it, on their own k-mesh."]}, "run_times": {"relaxation_and_ground_state": ["The learned potential PET-OMat, first guess at the structure, which DFT may not use (12 atoms): 12 s on 4 vCPUs (AMD EPYC).", "r²SCAN+U single point, 5 runs (spin-polarised): from 87 s (24 atoms, 6 k-points, light settings) to 3.4 min (12 atoms, 36 k-points, light settings) on 4 vCPUs (Intel Xeon), summing to 11 min.", "r²SCAN+U single point, 11 runs (spin-polarised, light settings): from 32 s (12 atoms, 54 k-points) to 1.9 min (24 atoms, 20 k-points) on 16 vCPUs (Intel Xeon), summing to 11 min.", "r²SCAN+U search for the lowest filling of the orbitals, 2 runs (spin-polarised, light settings): 93 s (24 atoms, 4 k-points) and 6.8 min (12 atoms, 6 k-points) on 4 vCPUs (Intel Xeon).", "r²SCAN+U relaxation, 3 runs (spin-polarised): from 6.1 min (12 atoms, 168 k-points, 3 steps) to 12 min (24 atoms, 84 k-points, 3 steps) on 16 vCPUs (Intel Xeon), summing to 27 min.", "r²SCAN+U single point with band energies, 5 runs (24 atoms, spin-polarised): from 87 s (12 k-points, bands at 11 k-points) to 9.2 min (84 k-points, bands at 51 k-points) on 16 vCPUs (Intel Xeon), summing to 31 min.", "r²SCAN+U+SOC single point with band energies (24 atoms, 12 k-points, bands at 11 k-points): 15 min on 32 vCPUs (Intel Xeon).", "Together these used 27 vCPU-hours."]}}